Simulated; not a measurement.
{"formula": "Bi3AsTe3", "space_group": "P2_1/m", "property": "dielectric response", "method": {"name": "r²SCAN perturbation theory for the field, and r²SCAN+rVV10 finite displacements for the vibrations, at 0 K", "program": "dft", "known_error": "In our tests of r²SCAN on salts of Pb or Bi, without spin–orbit coupling, the electronic permittivity was typically 26% too low where it was over 10 (6 crystals)."}, "notes": ["The indices and the reflectance, at normal incidence, hold well below the gap and above the vibrations, and the polarisability is by Clausius and Mossotti's relation. A single permittivity is a mean over directions, and the single index and the reflectance follow from the mean electronic permittivity. The principal indices are listed lowest first, and the birefringence is their spread.", "Tensors have x along a and y in the plane of a and b, and a Born tensor is that of the atom at its site's listed position, with a row for each direction of the field. An element's sites are numbered in the structure's order.", "The listed frequencies are harmonic, at Γ and transverse, with each degenerate set given once, and a negative one is imaginary. Stability away from Γ wasn't calculated.", "The remaining notes are on the crystal's structure and ground state.", "Without spin–orbit coupling, the gap in r²SCAN+rVV10 of a compound of Pb, Bi or Po can be far wider than the real one, as it is in PbTe and Bi₂Te₃.", "With spin–orbit coupling a gap in r²SCAN+rVV10 is usually too narrow, so it needn't be nearer the real one than the gap without."], "caution": "Some of these results are doubtful; see the notes after them.", "values": {"static_permittivity": null, "electronic_permittivity": 47.1, "ionic_permittivity": null, "refractive_index": 6.87, "principal_refractive_indices": [5.853, 6.943, 7.68], "birefringence": 1.827, "reflectance_below_the_gap": 0.556, "electronic_polarisability_Å3_per_formula_unit": 52.4, "static_permittivity_tensor": null, "electronic_permittivity_tensor": [[34.9, 0, -3.8], [0, 48.2, 0], [-3.8, 0, 58.4]], "born_charges_e": [{"site": "Bi1", "mean": 9.01, "tensor": [[5.69, 0, 0.19], [0, 9.35, 0], [0.15, 0, 11.98]]}, {"site": "Bi2", "mean": 7.34, "tensor": [[3.15, 0, -0.76], [0, 7.14, 0], [-1.25, 0, 11.73]]}, {"site": "Bi3", "mean": 7.2, "tensor": [[7.71, 0, -2.66], [0, 9.71, 0], [-1.51, 0, 4.18]]}, {"site": "As", "mean": -8.08, "tensor": [[-4.84, 0, -0.22], [0, -9.19, 0], [-0.7, 0, -10.22]]}, {"site": "Te1", "mean": -6.28, "tensor": [[-2.4, 0, 0.62], [0, -4.54, 0], [1.95, 0, -11.89]]}, {"site": "Te2", "mean": -3.04, "tensor": [[-2.16, 0, 1.48], [0, -3.95, 0], [0.57, 0, -3.03]]}, {"site": "Te3", "mean": -6.15, "tensor": [[-7.16, 0, 1.35], [0, -8.53, 0], [0.78, 0, -2.75]]}], "infrared_active_frequencies_cm-1": [-41, 20, 34, 43, 47, 56, 60, 74, 81, 84, 90, 93, 102, 111, 131, 135, 139, 154], "permittivity_that_each_adds": null, "other_optical_frequencies_cm-1": [22, 24, 26, 33, 43, 43, 60, 64, 65, 68, 77, 84, 90, 92, 98, 106, 114, 136, 136, 140, 152], "highest_polar_longitudinal_frequency_cm-1": 156}, "structure": {"cell": {"a": 8.811, "b": 4.335, "c": 12.25, "beta": 90.6}, "sites": [["Bi", "2e", 0.0887, 0.25, 0.372], ["Bi", "2e", 0.1245, 0.25, 0.8703], ["Bi", "2e", 0.6139, 0.25, 0.3596], ["As", "2e", 0.1251, 0.25, 0.6265], ["Te", "2e", 0.1377, 0.25, 0.1291], ["Te", "2e", 0.6235, 0.25, 0.1186], ["Te", "2e", 0.6249, 0.25, 0.6332]], "relaxed_in": "r²SCAN+rVV10", "starting_structure": "a calculated one from the Alexandria database"}, "ground_state": {"method": "r²SCAN+rVV10", "program": "dft", "energy_above_hull_meV_per_atom": 73, "magnetic_order": "none"}, "notes_on_the_results": {"notes": ["The least direct gap is only 0.39 eV in r²SCAN+rVV10, whose gaps are usually too narrow, and spin–orbit coupling is left out, so the electronic permittivity and the figures that follow from it may be far off.", "The static permittivity is too unsure to count as a result. A vibration at Γ is imaginary, at 41i cm⁻¹, so in r²SCAN+rVV10 the crystal would distort, unless zero-point motion or heat holds it. The ions' response holds only at a minimum. Moving the atoms along the vibration at 41i cm⁻¹ would lower the space group to Pm. From the electrons and the real vibrations alone, the static permittivity would be 1004 along b, and from 83.3 to 142 in the plane of a and c, with a mean of 410. That leaves out a polar vibration that came out imaginary or at zero, so a real crystal's value may be far higher for a field along that vibration's dipole.", "The lowest optical vibration's kinetic energy is 53% Bi, 26% Te and 21% As, and the highest one's 63% As, 20% Te and 17% Bi.", "By site, the lowest vibration's kinetic energy is 26% Bi1, 24% Bi2, 21% As and 18% Te1.", "Spin–orbit coupling closes the gap in r²SCAN+rVV10, so these values, which leave it out, may be far off.", "The structure's symmetry forbids piezoelectricity.", "The remaining notes are on the crystal's structure and ground state.", "The crystal's strongest bonds, judged by their lengths, formed layers before its relaxation, and now form a three-dimensional network.", "Spin–orbit coupling takes the ground state's density of states at the Fermi level from 0.00 to 0.10 per eV per atom."]}, "run_times": {"this_property": ["r²SCAN+rVV10 finite-difference Γ-point phonons with their ground state (14 atoms, 84 k-points): 5.0 min on 16 vCPUs (AMD EPYC).", "r²SCAN DFPT permittivity and Born charges with their ground state (14 atoms, 84 k-points, 700-point k-mesh for the density and further k-points of its own for the field's response): 9.6 min on 32 vCPUs (AMD EPYC).", "Together these used 6.4 vCPU-hours."]}}